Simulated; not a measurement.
{"formula": "MgMoO4", "space_group": "P2/c", "property": "point defect", "of": {"defect": "Mo vacancy"}, "method": {"name": "r²SCAN supercell at one k-point, searched from several starting structures in PBEsol, corrected for its size, and set against HSE06's band edges", "program": "VASP 6.6.1, with our DFT code for the band edges and the permittivity, and pydefect 0.10.1 for the correction", "known_error": "This sort of defect wasn't checked systematically, but donors' levels deeper than 0.1 eV were 0.4 eV from measured ones on average, and anion vacancies' 0.6 eV; formation energies were 0.5 eV off for Schottky and Frenkel pairs, nearly all in halides, and a like calculation of neutral oxygen vacancies was 0.8 eV off."}, "notes": ["Charges from +4 to −6 were calculated, in a supercell of 96 atoms whose images lie 11.0 Å apart. There, at one mean-value k-point, away from Γ, VASP relaxed 97 defect structures with PBEsol, and then, with r²SCAN, the best at each charge that the defect held. A relaxation stops, often at its first step in the second functional, once it is predicted to gain under 4 meV more in the first or 8 meV in the second, and that gain is counted. One that runs out of steps may have up to 50 meV left. The size correction (after Kumagai and Oba) uses a static permittivity of 11.3 to 19.8 by axis.", "O₂ is taken as no richer than at 1000 K and 1 bar, and all else is at 0 K.", "The remaining notes are on the crystal's structure and ground state.", "The gap in r²SCAN is typically 20 to 30% too narrow, by our tests."], "caution": "The crystal's structure or ground state is in some doubt; see the notes after the results.", "structure": {"cell": {"a": 4.691, "b": 5.701, "c": 4.884, "beta": 89.98}, "sites": [["Mg", "2e", 0, 0.177, 0.25], ["Mo", "2f", 0.5, 0.6895, 0.25], ["O", "4g", 0.2438, 0.1217, 0.5975], ["O", "4g", 0.2836, 0.3931, 0.0591]], "relaxed_in": "r²SCAN", "starting_structure": "a calculated one from the Materials Cloud three-dimensional crystals database, as copied in the data set Massive Atomic Diversity"}, "values": {"host_band_gap_eV": 3.95, "stable_charges": null, "transition_levels": [{"charges": "+4/+3", "above_valence_band_eV": 0.17, "below_conduction_band_eV": 3.78}, {"charges": "+3/+2", "above_valence_band_eV": 0.54, "below_conduction_band_eV": 3.41}, {"charges": "+2/+1", "above_valence_band_eV": 0.55, "below_conduction_band_eV": 3.4}, {"charges": "+1/0", "above_valence_band_eV": null, "below_conduction_band_eV": null}, {"charges": "0/-1", "above_valence_band_eV": null, "below_conduction_band_eV": null}, {"charges": "-1/-2", "above_valence_band_eV": 2.8, "below_conduction_band_eV": 1.15}, {"charges": "-2/-3", "above_valence_band_eV": 3.42, "below_conduction_band_eV": 0.52}, {"charges": "-3/-6", "above_valence_band_eV": 3.84, "below_conduction_band_eV": 0.11}], "formation_energy_with_fermi_level_at_valence_band_top_eV": {"+4": 4.3, "+3": 4.47, "+2": 5.01, "+1": 5.56, "0": null, "-1": 9.67, "-2": 12.47, "-3": 15.9, "-4": 20.03, "-5": 23.93, "-6": 27.42}, "formation_energy_with_fermi_level_in_mid_gap_eV": null, "growth_for_these_energies": {"favours_the_defect": "most", "chemical_potentials_from_elements_at_0_K_eV": {"Mo": -5.67}, "in_equilibrium_with": ["O₂ gas at 1000 K and 1 bar", "solid MgO from the Materials Project"]}, "opposite_growth": {"chemical_potentials_from_elements_at_0_K_eV": {"Mo": -1.8}, "in_equilibrium_with": ["solid Mg₂Mo₃O₈ from our own calculations"], "adds_to_formation_energy_eV": 3.87}, "unpaired_electrons": {"+4": 2, "+3": 1, "+2": 0, "+1": 1, "0": 0, "-1": 1, "-2": 2, "-3": 1, "-6": 0}, "capture_of_a_carrier": {"charge_before": -2, "captures": "hole", "zero_phonon_line_eV": 2.8, "relaxation_energy_eV": 1.34, "mean_phonon_energy_meV": 29, "huang_rhys_factor": 46.4, "classical_barrier_to_nonradiative_capture_eV": 0.4, "emission_peak_if_radiative_eV": 1.46, "emission_width_at_300_K_eV": 0.65}}, "ground_state": {"method": "r²SCAN", "program": "our DFT code", "energy_above_hull_meV_per_atom": 6, "magnetic_order": "none"}, "notes_on_the_results": {"notes": ["Aligned by the mean electrostatic potential, HSE06's valence-band top lies 0.74 eV below r²SCAN's, and its conduction-band bottom 0.29 eV above r²SCAN's, whose gap is 2.91 eV with the supercell's settings. Unless it is said below, a deep level stays put while those edges move, so its depth changes by that edge's shift.", "The level (−3/−6) takes more than one electron at once (negative U), and there the charge −4 lies 0.29 eV higher and −5 lies 0.35 eV higher.", "At a charge of −6, its 4 nearest O (at first 1.78 to 1.88 Å away) move by 0.3 to 0.6 Å outwards. At a charge of −3, with one unpaired electron and 92% of the atoms' spin on two O, one O atom nearby moves 1.6 Å, into the empty site, and then has 1 O at 1.35 Å. At a charge of −2, with two unpaired electrons and 83% of the atoms' spin on two O, one O atom nearby moves 1.7 Å, into the empty site, and then has 1 O at 1.24 Å. At a charge of −1, with one unpaired electron and 83% of the atoms' spin on two O, one O atom nearby moves 1.8 Å, into the empty site, and then has 2 O at 1.33 to 1.40 Å. At a charge of +1, with one unpaired electron and 95% of the atoms' spin on three O, one O atom nearby moves 1.9 Å, into the empty site, and then has 2 O at 1.36 Å, while one other O atom moves 1.2 Å away from the site, and 5 atoms have between them formed 3 O–O bonds of 1.35 to 1.48 Å.", "At a charge of 0 it or the atoms near it can rearrange, but the best such structure that was found misses being stable by 0.52 eV where it comes nearest: one O atom nearby moves 1.3 Å towards the site, and then has 2 O at 1.38 to 1.53 Å, while one other O atom moves 1.3 Å towards the site, and 4 atoms have between them formed 3 O–O bonds of 1.38 to 1.53 Å.", "At a charge of −2 the defect can capture a hole from the valence-band top, which frees 2.80 eV. The atoms then move, by 4.4 amu^½ Å in mass-weighted distance, and give 1.34 eV to phonons, so the emission peaks at 1.46 eV. Of that relaxation, 0.28 eV is the correction for the cell's size, mostly for the ions' polarisation beyond it. The motion and its forces are only those within the cell. By the forces that set off that motion, the phonons' mean energy is 29 meV, and so the Huang–Rhys factor is 46. That makes the band 0.46 eV wide at half its height in the cold, and 0.65 eV at 300 K. The two states' parabolas cross 0.40 eV up, which is the classical barrier to capture without light. Any error in HSE06's gap passes into these energies. Stiff modes rule the phonons' mean energy, so the Huang–Rhys factor is a lower bound. The hole is taken from its band's edge, though by this method it first traps itself in this crystal, by 0.63 eV, which would lower the zero-phonon line by as much. In our tests in GaN, this method's emission peaks were 0.15 to 0.9 eV too low.", "At a charge of +2 and −2 at least one starting structure didn't settle, or rearranged the whole cell, and is left out. At a charge of −4 or above, the vacancy's holes can bond the anions around it in many ways. So further starting structures brought those anions together, or moved one towards the empty site. The most promising new structures, if any, were also relaxed in r²SCAN, and count where it finds them clearly lower. A still lower one isn't ruled out. That near the valence-band top, and at so high a charge, (+4/+3) may not lie in the gap at all, given the error of the correction for the cell's size. That near the conduction-band bottom, and at so high a charge, (−3/−6) may not lie in the gap at all, given the error of the correction for the cell's size. At a charge of −6 the correction for the cell's size is 6.0 eV. It takes the charge as a point, and hasn't been tested here at so high a charge, so what rests on that state is less sure than usual.", "The closed shell at a charge of 0 came out unstable beside a stable open one, from whose structure it wasn't started. So a lower form or spin of it may have been missed, and its energy and levels aren't settled. That charge may be the lowest in mid-gap, so the energy there isn't settled. A separate search, for the crystal's neutral vacancies, which our DFT code relaxed from a learned potential's guesses, found this defect lower, with a formation energy at the valence-band top of 7.49 eV at a charge of 0. So which charges are stable isn't settled, nor is any level or energy that this undercuts.", "These numbers aren't settled, and are only for information. The charges that came out stable are +4, +3, +2, +1, −1, −2, −3 and −6. With the Fermi level at the valence-band top, the formation energy came out at 8.13 eV at a charge of 0. Counted from the valence-band top, the runs put the level (+1/−1) at 2.05 eV. In mid-gap the formation energy came out at 7.53 eV.", "The size correction reaches 6.0 eV, so the energy at a charge of −3, −4, −5 and −6 is less sure. The level (+4/+3) lies inside r²SCAN's own valence band, and would leave the gap if it moved with that edge to HSE06's. The level (+3/+2) lies inside r²SCAN's own valence band, and would leave the gap if it moved with that edge to HSE06's. The level (+2/+1) lies inside r²SCAN's own valence band, and would leave the gap if it moved with that edge to HSE06's. The level (−3/−6) lies inside r²SCAN's own conduction band, and would leave the gap if it moved with that edge to HSE06's. By this method, the last hole at a charge of +4, +3 and +2 is bound hardly more deeply, if at all, than one that traps itself in the perfect crystal, which gains 0.63 eV with its self-interaction avoided. So it may belong or pass to the host, and those charges may not be stable. By this method, the last electron at a charge of −6 is bound hardly more deeply, if at all, than one that traps itself in the perfect crystal, which gains 0.29 eV with its self-interaction avoided. So it may belong or pass to the host, and that charge may not be stable. The charge +2 is stable by only 0.01 eV, which is within this method's error, so it may not be stable at all. Its structure at a charge of +4, +3 and +2 isn't described here, and may differ by bonds that are broken or made. Each charge's spin was chosen at a k-point that splits degenerate levels, and in PBEsol unless another came close there, so a higher one may be the true one. Only the nearest neighbours are listed, so longer bonds may be left out. In such a compound of Mo, HSE06's gap may be too wide as well as too narrow, and the levels' depths err with it. The edges' error also passes into the formation energies of charged states, and of those with a shallow or localised carrier.", "The remaining notes are on the crystal's structure and ground state.", "The crystal lies 6 meV per atom above another structure of this formula, a measured one (COD 2300504) in space group C2/m."]}, "run_times": {"this_property": ["Our DFT code, r²SCAN single point (12 atoms, 72 k-points): 7 s on 4 vCPUs (AMD EPYC).", "Our DFT code, HSE06 single point with band energies (12 atoms, 72 k-points, bands at 5 k-points): 58 s on 16 vCPUs (AMD EPYC).", "Our DFT code, r²SCAN single point with band energies (12 atoms, 160 k-points, bands at 4 k-points): 10 s on 4 vCPUs (AMD EPYC).", "Our DFT code, r²SCAN DFPT Γ-point phonons, permittivity and Born charges with their ground state (12 atoms, 108 k-points, further k-points of its own for the field's response): 21 s on 16 vCPUs (Intel Xeon).", "pydefect, finite-size charge corrections, 107 runs: 2 to 5 s each on 4 vCPUs, summing to 4.4 min.", "Its runs, timed or not, include those on the perfect crystal, and any on an element, but not those behind its hull of competing phases."]}}